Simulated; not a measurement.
{"property": "formation energy of a vacancy, by several methods", "host": "HfO2", "host_structure": "monoclinic", "defect": "neutral vacancy of O, on that one of its 2 unlike sites whose bonds in r²SCAN's perfect crystal are about Hf 2.14, Hf 2.16, Hf 2.24, Hf 2.25 Å", "charge": 0, "unpaired_electrons": 0, "definition": "The energy to take one atom of O out of the crystal and into half a free O₂ molecule in its triplet, which each method calculates in a box of 11 Å at Γ, with no empirical correction. The vacancy was relaxed from one slightly shaken start, and no other form or spin was sought. The neutral state needn't be the stable one.", "in_every_method": "The structures are r²SCAN's, in fixed supercells on the host's r²SCAN lattice, and the other methods' values are at those. A method shares the doubts of those that it builds on. There is no zero-point, thermal or spin–orbit term, and the two functionals have no added dispersion term. The values are for supercells with no spin polarisation, and a state with opposite moments on two parts of the defect can be lower.", "check_against_measurements": "The measured energies are few and unsure, and were converted to these references. Those of O vacancies are in MgO, SrO, BaO, Cu₂O and ThO₂, where ThO₂'s is of an ionised vacancy, and the methods agree far better with each other than with MgO's, BaO's and ThO₂'s. Those of F centres are in CsCl, CsBr and CsI.", "methods": [{"method": "r²SCAN", "program": "dft", "how": "Plane-wave PAW DFT at 520 eV, in 240 sites. The structures were relaxed with Γ alone, and the value is from single points with one mean-value k-point.", "known_error": "It missed 5 measured O vacancies by 0.98 eV on average (at worst 1.89 too low), and 3 F centres by 0.27.", "formation_energy_eV": 6.76}, {"method": "HSE06", "program": "dft", "how": "r²SCAN's value, plus the change from r²SCAN to HSE06 in self-consistent single points, in 96 sites at 520 eV with 2×2×2 k-points.", "known_error": "It missed 5 measured O vacancies by 1.25 eV on average (at worst 2.31 too low), and 3 F centres by 0.53.", "formation_energy_eV": 6.48}, {"method": "RPA+ on r²SCAN's orbitals", "program": "dft", "how": "r²SCAN's value, plus the change from r²SCAN to exact exchange with random-phase correlation and a local short-range correction, evaluated once on r²SCAN's orbitals. That is for the whole cell of 96 sites at 500 eV, without the cores' correlation, at the one k-point (½, ½, 0).", "known_error": "It missed 5 measured O vacancies by 0.90 eV on average (at worst 1.82 too low), and 3 F centres by 0.13.", "formation_energy_eV": 6.83, "each_run_with_its_scf": ["64.5 minutes on 60 vCPUs, with 38 GiB", "58.7 minutes on 60 vCPUs, with 38 GiB", "0.5 minutes on 32 vCPUs, with 3 GiB"]}, {"method": "RPA+ on HSE06's orbitals", "program": "dft", "how": "HSE06's value, plus the change from HSE06 to exact exchange with random-phase correlation and a local short-range correction, evaluated once on HSE06's orbitals. That is for the whole cell of 96 sites at 500 eV, without the cores' correlation, at the one k-point (½, ½, 0).", "known_error": "It missed 5 measured O vacancies by 0.86 eV on average (at worst 1.76 too low), and 3 F centres by 0.12.", "formation_energy_eV": 6.91, "each_run_with_its_scf": ["73.8 minutes on 60 vCPUs, with 62 GiB", "83.4 minutes on 60 vCPUs, with 60 GiB", "1.1 minutes on 32 vCPUs, with 3 GiB"]}, {"method": "CCSD(T) embedded in RPA+", "program": "dft", "how": "The value in RPA+ on HSE06's orbitals, plus the change when coupled cluster with singles, doubles and perturbative triples replaces it for 96 electrons on and around 1 O and 4 Hf in the perfect crystal, and for the same region with its defect, in the same cell and at the same k-point. It keeps about 8 to 11 virtual natural orbitals for each occupied one, with an MP2 correction for more. The rest of the crystal stays in RPA+. The molecule is wholly in CCSD(T).", "known_error": "It missed 5 measured O vacancies by 0.84 eV on average (at worst 1.71 too low), and 3 F centres by 0.05. More virtual orbitals raised MgO's by 0.03 eV, but a Schottky pair's in NaCl by 0.27. No larger region was tried, and it could move a value by tenths of an eV.", "formation_energy_eV": 7.07, "each_run_with_its_scf_and_rpa": ["242.8 minutes on 60 vCPUs, with 76 GiB", "220.4 minutes on 60 vCPUs, with 61 GiB", "1.1 minutes on 32 vCPUs, with 3 GiB", "3.3 minutes on 32 vCPUs, with 8 GiB"]}], "warnings_in_those_runs": {"correlation_precision": "With these settings, the correlated method runs partly below double precision."}, "structures": {"about": "r²SCAN's places in the smaller cell, in Å, of the atoms near the change, in the perfect crystal and then with each defect. A star marks CCSD(T)'s region.", "unit_cell_ang": [[5.114, 0.0, 0.0], [0.0, 5.182, 0.0], [-0.871, 0.0, 5.223]], "supercell_ang": [[-1.741, 0.0, 10.446], [9.357, 0.0, 5.223], [-0.871, 10.363, 5.223]], "atoms": ["O* 0.00 0.00 0.00 → absent", "Hf* 0.64 -1.47 1.41 → 0.63 -1.47 1.40", "Hf* -1.57 1.12 0.98 → -1.56 1.10 0.97", "Hf* 1.08 1.55 -1.20 → 1.09 1.56 -1.20", "Hf* -1.14 -1.04 -1.64 → -1.14 -1.04 -1.62", "O -0.49 -2.51 -0.22 → -0.47 -2.46 -0.22", "O -2.31 0.47 -0.93 → -2.29 0.47 -0.92", "O 0.44 0.08 -2.61 → 0.43 0.07 -2.56", "O -0.44 0.08 2.61 → -0.42 0.08 2.58", "O -0.49 2.67 -0.22 → -0.49 2.65 -0.23", "O 2.37 -0.39 1.68 → 2.36 -0.39 1.68", "O 1.82 2.20 0.70 → 1.82 2.19 0.70", "O 2.80 0.47 -0.93 → 2.79 0.46 -0.92", "O -2.75 -0.39 1.68 → -2.75 -0.39 1.69"]}, "run_times": ["r²SCAN relaxation of the crystal, in the DFT code (12 atoms): 32 s on 16 vCPUs (AMD EPYC).", "r²SCAN relaxation, in the DFT code, 3 runs (2 to 239 atoms): 8 to 68 s each on 16 vCPUs (AMD EPYC).", "r²SCAN single point, in the DFT code, 5 runs (2 to 240 atoms): 11 to 105 s each on 16 vCPUs (AMD EPYC).", "HSE06 single point, in the DFT code, 3 runs (2 to 96 atoms): 15 to 230 s each on 16 vCPUs (AMD EPYC).", "RPA+ single point on r²SCAN's orbitals, in the DFT code, 2 runs (95 to 96 atoms): 3,524 to 3,874 s each on 60 vCPUs (Intel Xeon).", "RPA+ single point, in the DFT code, 2 runs (2 atoms): 34 to 67 s each on 32 vCPUs (Intel Xeon).", "RPA+ single point on HSE06's orbitals, in the DFT code, 2 runs (95 to 96 atoms): 4,431 to 5,005 s each on 60 vCPUs (Intel Xeon).", "CCSD(T) within RPA+ single point on HSE06's orbitals, in the DFT code, 2 runs (95 to 96 atoms): 13,227 to 14,567 s each on 60 vCPUs (Intel Xeon).", "CCSD(T) within RPA+ single point, in the DFT code (2 atoms): 201 s on 32 vCPUs (Intel Xeon)."]}